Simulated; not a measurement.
{"formula": "BiF5", "space_group": "I4/m", "property": "Seebeck coefficient against doping and temperature", "of": {"carriers": "electrons"}, "method": {"name": "Boltzmann equation at a constant relaxation time, on HSE06's bands with spin–orbit coupling, as our own script fitted them to its levels and r²SCAN's", "program": "The DFT code and BoltzTraP2 26.3.1"}, "notes": ["BoltzTraP2 interpolated the bands from 204 k-points that symmetry leaves distinct, and misses further points near the edges by about 1 meV.", "Each mass is that of one parabolic band with as many electrons and the same conductivity or Seebeck coefficient.", "The values without an axis are for grains of all orientations side by side.", "While one sign of carrier conducts, the coefficient depends on how the relaxation time changes with energy, and not on its length. The second set of values has scattering in proportion to the density of states, which in doped crystals missed measurements by more, nearly always falling short, and sometimes had the wrong sign.", "The highest power factor is sought among the dopings of 10¹⁷ to 10²¹ per cm³ that give the coefficient the carriers' own sign, and leave the Fermi level within 0.5 eV of the gap.", "Doping only moves the Fermi level in the static crystal's bands, which is crude at 10²¹ per cm³. Phonon drag and polarons are left out, and whether the crystal can be so doped or so heated isn't calculated.", "The remaining notes are on the crystal's structure and ground state.", "The gap of a halide in r²SCAN+rVV10 is typically 25 to 35% too narrow, by our tests."], "caution": "Some of these results are doubtful; see the notes after them.", "values": {"net_doping_per_cm3": [1e+18, 1e+19, 1e+20, 1e+21], "seebeck_coefficient_microvolt_per_K": {"300 K": [-484, -289, -118, -31], "600 K": [-577, -380, -192, -62], "900 K": [-633, -436, -244, -93]}, "seebeck_coefficient_with_scattering_by_density_of_states_microvolt_per_K": {"300 K": [-431, -239, -80, -9], "600 K": [-522, -325, -142, -20], "900 K": [-573, -376, -185, -35]}, "seebeck_coefficient_by_axis_microvolt_per_K": {"a": {"300 K": [-482, -287, -115, -26], "600 K": [-572, -375, -187, -51], "900 K": [-624, -426, -233, -73]}, "c": {"300 K": [-487, -292, -121, -37], "600 K": [-584, -387, -200, -75], "900 K": [-646, -449, -258, -113]}}, "conductivity_over_relaxation_time_1e18_per_ohm_m_s": {"300 K": [0.029, 0.29, 2.8, 22], "600 K": [0.028, 0.28, 2.7, 22], "900 K": [0.026, 0.26, 2.5, 21]}, "conductivity_over_relaxation_time_by_axis_1e18_per_ohm_m_s": {"a": {"300 K": [0.027, 0.27, 2.5, 18], "600 K": [0.025, 0.24, 2.4, 17], "900 K": [0.022, 0.22, 2.1, 16]}, "c": {"300 K": [0.034, 0.34, 3.4, 31], "600 K": [0.034, 0.34, 3.3, 31], "900 K": [0.033, 0.33, 3.3, 31]}}, "fermi_level_above_the_conduction_band_bottom_eV": {"300 K": [-0.08, -0.02, 0.07, 0.33], "600 K": [-0.22, -0.1, 0.04, 0.32], "900 K": [-0.38, -0.2, 0.0, 0.3]}, "conductivity_mass_in_electron_masses": {"300 K": [0.96, 0.96, 1.0, 1.3], "600 K": [1.0, 1.0, 1.1, 1.3], "900 K": [1.1, 1.1, 1.1, 1.4]}, "seebeck_mass_in_electron_masses": {"300 K": [0.93, 0.93, 0.95, 1.0], "600 K": [0.95, 0.96, 0.97, 1.1], "900 K": [0.99, 0.99, 1.0, 1.1]}, "highest_power_factor_over_relaxation_time_1e10_W_per_m_K2_s": {"300 K": 3.9, "600 K": 11, "900 K": 19}, "doping_at_that_power_factor_per_cm3": {"300 K": 8e+19, "600 K": 2e+20, "900 K": 4e+20}, "seebeck_coefficient_at_that_power_factor_microvolt_per_K": {"300 K": -130, "600 K": -136, "900 K": -138}, "gap_of_these_bands_eV": 4.15}, "structure": {"cell": {"a": 6.29, "c": 4.26}, "sites": [["Bi", "2a", 0, 0, 0], ["F", "2b", 0, 0, 0.5], ["F", "8h", 0.1019, 0.2955, 0]], "relaxed_in": "r²SCAN+rVV10", "starting_structure": "a measured one from the Crystallography Open Database"}, "ground_state": {"method": "r²SCAN+rVV10", "program": "dft", "energy_above_hull_meV_per_atom": 0, "magnetic_order": "none"}, "notes_on_the_results": {"notes": ["The bands are r²SCAN's, corrected by a fit to HSE06's own levels at 103 k-points. Near the edges the fit misses a point that is left out of it by about 22 meV, on average.", "The bands have a gap of 4.15 eV, against a gap of 2.79 eV in r²SCAN with spin–orbit coupling.", "Within 0.3 eV of their bottom, the conduction bands have minima at Γ (one valley). Near the valence band's top the fit misses one of HSE06's own levels by 103 meV.", "The remaining notes are on the crystal's structure and ground state.", "Its volume ends 8% smaller than in the measured structure from which it began. The calculation leaves out thermal and zero-point expansion.", "Learned potentials relaxed some other structures of this formula and put them higher, and DFT didn't calculate them, so one may still be lower."], "on_the_method": {"known_error": "In our only tests with gaps over 1 eV in r²SCAN, on three oxides and TiCoSb, whose gaps reach 2.2 eV, it fell short of all 14 measured coefficients, typically by a third."}}, "run_times": {"this_property": ["r²SCAN single point, 2 runs (6 atoms): 6 s (108 k-points) and 7 s (500 k-points) on 4 vCPUs (AMD EPYC).", "r²SCAN single point with band energies, 2 runs (6 atoms, 108 k-points): 6 s (bands at 16 k-points) and 7 s (bands at 108 k-points) on 4 vCPUs (AMD EPYC).", "r²SCAN+SOC single point with band energies, 3 runs (6 atoms, 108 k-points): from 7 s (bands at 75 k-points) to 10 s (bands at 106 k-points) on 16 vCPUs (AMD EPYC), summing to 25 s.", "r²SCAN+SOC single point with band energies (6 atoms, 108 k-points, bands at 15 k-points): 10 s on 4 vCPUs (AMD EPYC).", "Gaussian-process model of a hybrid's correction to the bands, 5 runs: 1 to 3 s each on 4 vCPUs, summing to 10 s.", "HSE06+SOC single point with band energies, 4 runs (6 atoms, 81 k-points, light settings): from 33 s (bands at 20 k-points) to 48 s (bands at 28 k-points) on 16 vCPUs (AMD EPYC), summing to 2.7 min.", "BoltzTraP2, band interpolation and Boltzmann transport (6 atoms, 9 bands, 204 irreducible k-points): 8 s on 4 vCPUs (Intel Xeon).", "BoltzTraP2, band interpolation and search for valleys (6 atoms, 9 bands, 204 irreducible k-points): 2 s on 4 vCPUs (Intel Xeon).", "Together these used 54 vCPU-minutes."]}}